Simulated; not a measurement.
{"material": "P-3m1 Ag₂F(01-11) on R-3m As(0001)", "family": "joints between two conductors", "design": {"substrate": "As", "film": "Ag2F", "fit": 1}, "method": "One abrupt interface between two stoichiometric slabs in vacuum, at 0 K, with the film strained to the substrate. Indices are on the axes of each space group's standard setting. Each crystal was relaxed beforehand in r²SCAN+rVV10 in VASP. The learned potential PET-MAD ranked its faces and endings, and with D3 chose the arrangement, and but for magnetic metals and some other magnets set the film's thinning and inner displacements and each slab's far face, which DFT holds as they are. r²SCAN+rVV10 in our DFT code (PAW, 480 eV, dipole correction) relaxed up to 6 Å on each side of the interface, and the same atoms of each slab alone, for up to three pairs of endings. The values are those of the pair with the highest work of separation less the cost of its two cuts, which is the potential's less what the bare slabs gain in DFT.", "check_against_measurements": {"summary": "The works were compared with published values for 30 pairs. The 6 pairs of solid elements, whose values rest on estimated surface energies, were 0.27 J/m² off (root mean square), but the 24 of a metal on a carbide, nitride or boride, mostly measured as liquid drops and then raised by 28% (the median by which the solid metals' calculated surface energies exceed their liquids' measured surface tensions), were 1.3 J/m² too high on average, and their differences hardly beat predicting none (1.15 against 1.26 J/m²). The work functions of 41 faces, nearly all of elements, were 0.31 eV off, and 0.11 eV too low on average. Works between other compounds, and the distance, are unchecked. About a fifth of the library was added after this comparison: most of its magnets, ordered alloys and semimetals, every crystal of over 24 atoms, and those with Pr, Nd or a noble gas.", "properties": {"work of separation": {"bar": "missed, with an error in a change of 1.18 J/m², against a bar of 0.45 and 1.44 for predicting no change", "least_change_taken_as_resolved": "1.45 J/m²"}, "contact potential": {"bar": "missed, with an error in a change of 0.41 eV, against a bar of 0.30 and 0.82 for predicting no change", "least_change_taken_as_resolved": "0.45 eV"}}}, "warnings": ["Nothing tests whether the two crystals would react, or whether this interface could be grown. Other faces, endings or oxygen contents can give very different values."], "substrate": {"formula": "As", "space_group": "R-3m", "lattice_lengths_A": [3.765, 3.765, 10.711], "face": "(0001)", "cells_in_the_ending": 1, "outer_planes_before_relaxing": "As, As at 1.3 Å", "bare_work_function_eV": 4.42}, "film": {"formula": "Ag2F", "space_group": "P-3m1", "lattice_lengths_A": [2.97, 2.97, 5.714], "face": "(01-11)", "cells_in_the_ending": 1, "outer_planes_before_relaxing": "Ag₂F, Ag₂F at 2.4 Å", "note": "The lattice lengths are the unstrained crystal's, and the bare levels the strained film's.", "bare_work_function_eV": 4.7}, "fit": "5 cells of Ag₂F(01-11) on 8 of As(0001), with [5-1-4-3] along [41-50], in 98.2 Å² and 139 atoms; the film is strained by +4.1% and +1.4% in the plane and −3.3% along its normal", "values": {"work_of_separation_J_per_m2": 0.94, "shortest_distance_across_A": 2.6, "contact_potential_eV": 0.28}, "standard_errors": {}, "definitions": {"work_of_separation_J_per_m2": "The energy to part the interface into two relaxed slabs, with the film still strained.", "shortest_distance_across_A": "The shortest distance between an atom of the substrate and one of the film.", "contact_potential_eV": "The film's work function less the substrate's, on the bare faces that join."}, "search": ["the learned potential PET-MAD, with D3's dispersion, relaxed 32 placings, and has a work of separation of 0.98 J/m² for this one", "As ends, before relaxing and in one cell of its face, in As, As at 1.3 Å", "Ag₂F ends, before relaxing and in one cell of its face, in Ag₂F, Ag₂F at 2.4 Å"], "other_endings": [], "bonding": "shortest distance across 2.60 Å (Ag–As, the film's atom first); contacts within 1.17 times their covalent radii and 0.7 Å of both atoms' shortest: Ag–As 10.2 per nm² at 2.60–3.04 Å", "structure": {"cell_A": [[-1.883, 9.783, 0.0], [-9.413, -3.261, 0.0], [0.0, 0.0, 38.4]], "symbols": "As As As As As As As As As As As As As As As As As As As As As As As As As As As As As As As As As As As As As As As As As As As As As As As As As As As As As As As As As As As As As As As As Ag F Ag Ag F Ag Ag F Ag Ag F Ag Ag F Ag Ag F Ag Ag F Ag Ag F Ag Ag F Ag Ag F Ag Ag F Ag Ag F Ag Ag F Ag Ag F Ag Ag F Ag Ag F Ag Ag F Ag Ag F Ag Ag F Ag Ag F Ag Ag F Ag Ag F Ag Ag F Ag Ag F Ag Ag F Ag", "substrate_atoms": 64, "positions_from_the_learned_potential_A": [[-3.76, 0.0, 7.38], [-5.64, 1.09, 8.68], [-7.53, 2.17, 10.97], [-3.77, 0.0, 12.25], [-5.65, 1.09, 14.54], [-7.54, 2.18, 15.83], [-3.79, 0.01, 18.12], [-5.72, 1.13, 19.32], [-5.64, 3.26, 7.38], [-7.53, 4.35, 8.68], [-9.41, 5.44, 10.97], [-5.65, 3.26, 12.25], [-7.53, 4.35, 14.54], [-9.4, 5.43, 15.83], [-5.67, 3.27, 17.98], [-7.52, 4.33, 19.28], [-9.41, -3.26, 7.38], [-1.88, 1.09, 8.68], [-3.76, 2.17, 10.97], [-0.0, 0.0, 12.25], [-1.88, 1.09, 14.54], [-3.76, 2.17, 15.83], [-0.02, -0.0, 18.02], [-1.84, 1.06, 19.37], [-1.88, 3.26, 7.38], [-3.76, 4.35, 8.68], [-5.65, 5.44, 10.97], [-1.88, 3.26, 12.25], [-3.77, 4.35, 14.54], [-5.65, 5.44, 15.83], [-1.92, 3.26, 18.08], [-3.84, 4.36, 19.35], [-3.76, 6.52, 7.38], [-5.64, 7.61, 8.68], [-5.65, -1.09, 10.97], [-3.77, 6.52, 12.25], [-5.65, 7.61, 14.54], [-5.64, -1.09, 15.83], [-3.78, 6.53, 18.02], [-5.6, 7.58, 19.37], [-7.53, 6.52, 7.38], [-7.53, -2.17, 8.68], [-9.41, -1.09, 10.97], [-7.53, 6.52, 12.25], [-7.53, -2.17, 14.54], [-9.42, -1.09, 15.84], [-7.55, 6.55, 18.09], [-7.59, -2.13, 19.35], [-7.53, 0.0, 7.38], [-9.41, 1.09, 8.68], [-1.88, 5.44, 10.97], [-7.53, 0.0, 12.25], [-9.41, 1.09, 14.54], [-1.88, 5.43, 15.83], [-7.55, 0.01, 17.97], [-9.39, 1.08, 19.28], [-9.41, 3.26, 7.38], [-1.88, 7.61, 8.68], [-3.76, 8.7, 10.97], [-9.41, 3.26, 12.25], [-1.88, 7.61, 14.54], [-3.76, 8.69, 15.84], [-9.45, 3.28, 18.06], [-1.94, 7.64, 19.41], [-4.96, -1.03, 30.94], [-2.48, -0.71, 31.02], [-3.38, 6.72, 30.82], [-3.25, -0.28, 28.7], [-4.18, 7.22, 28.59], [-1.67, 7.45, 28.55], [-4.86, 7.64, 26.4], [-2.4, 7.88, 26.34], [-1.45, 5.52, 26.29], [-3.12, 8.32, 24.13], [-2.11, 6.0, 24.1], [-6.03, 8.24, 23.95], [-2.82, 6.42, 21.85], [-1.9, 4.15, 21.78], [-2.4, -0.82, 21.69], [-3.46, 1.58, 30.94], [-0.98, 1.9, 31.02], [-1.87, 9.33, 30.82], [-1.75, 2.32, 28.7], [-0.79, 0.05, 28.59], [-9.58, 6.79, 28.55], [-1.47, 0.47, 26.4], [-8.42, -2.56, 26.34], [-9.36, 4.87, 26.29], [-9.14, -2.13, 24.15], [-10.01, 5.35, 24.1], [-2.65, 1.05, 23.96], [-10.74, 5.72, 21.85], [-9.74, 3.44, 21.8], [-0.89, 1.73, 21.75], [-8.35, 6.14, 30.94], [-5.87, 6.47, 31.02], [-4.89, 4.11, 30.82], [-6.64, 6.89, 28.7], [-5.68, 4.61, 28.59], [-3.18, 4.84, 28.55], [-6.36, 5.03, 26.4], [-3.9, 5.27, 26.34], [-2.95, 2.91, 26.29], [-4.62, 5.72, 24.15], [-3.62, 3.39, 24.1], [-7.52, 5.62, 23.97], [-4.37, 3.82, 21.88], [-3.5, 1.57, 21.78], [-5.75, 6.36, 21.74], [-1.95, 4.19, 30.94], [-8.88, 1.25, 31.02], [-7.9, -1.11, 30.82], [-9.65, 1.67, 28.7], [-8.7, -0.6, 28.59], [-6.19, -0.38, 28.55], [-9.37, -0.19, 26.4], [-6.92, 0.05, 26.34], [-7.85, 7.47, 26.29], [-7.64, 0.47, 24.16], [-6.62, -1.83, 24.1], [-1.14, 3.64, 23.97], [-7.4, -1.43, 21.88], [-8.31, 6.08, 21.78], [-8.8, 1.09, 21.79], [-9.86, 3.54, 30.94], [-7.38, 3.86, 31.02], [-6.39, 1.5, 30.82], [-8.15, 4.28, 28.7], [-7.19, 2.01, 28.59], [-4.68, 2.23, 28.55], [-7.87, 2.42, 26.4], [-5.41, 2.66, 26.34], [-4.46, 0.3, 26.29], [-6.12, 3.1, 24.16], [-5.14, 0.78, 24.1], [-9.03, 3.0, 23.99], [-5.92, 1.22, 21.9], [-5.01, -1.03, 21.77], [-7.27, 3.74, 21.78]], "relaxed_positions_A": [[-3.76, 0.0, 7.38], [-5.64, 1.09, 8.68], [-7.53, 2.17, 10.97], [-3.77, 0.0, 12.25], [-5.65, 1.09, 14.54], [-7.55, 2.18, 15.83], [-3.76, -0.0, 18.14], [-5.69, 1.11, 19.36], [-5.64, 3.26, 7.38], [-7.53, 4.35, 8.68], [-9.41, 5.44, 10.97], [-5.65, 3.26, 12.25], [-7.53, 4.35, 14.54], [-9.41, 5.44, 15.82], [-5.64, 3.26, 18.03], [-7.51, 4.32, 19.3], [-9.41, -3.26, 7.38], [-1.88, 1.09, 8.68], [-3.76, 2.17, 10.97], [0.0, 0.0, 12.25], [-1.88, 1.09, 14.54], [-3.77, 2.17, 15.82], [-0.0, -0.01, 18.1], [-1.84, 1.08, 19.39], [-1.88, 3.26, 7.38], [-3.76, 4.35, 8.68], [-5.65, 5.44, 10.97], [-1.88, 3.26, 12.25], [-3.77, 4.35, 14.54], [-5.66, 5.44, 15.83], [-1.88, 3.26, 18.09], [-3.81, 4.34, 19.38], [-3.76, 6.52, 7.38], [-5.64, 7.61, 8.68], [-5.65, -1.09, 10.97], [-3.77, 6.52, 12.25], [-5.65, 7.61, 14.54], [-5.64, -1.08, 15.82], [-3.76, 6.53, 18.11], [-5.62, 7.57, 19.4], [-7.53, 6.52, 7.38], [-7.53, -2.17, 8.68], [-9.41, -1.09, 10.97], [-7.53, 6.52, 12.25], [-7.53, -2.17, 14.54], [-9.43, -1.08, 15.83], [-7.53, 6.53, 18.09], [-7.55, -2.13, 19.38], [-7.53, 0.0, 7.38], [-9.41, 1.09, 8.68], [-1.88, 5.44, 10.97], [-7.53, 0.0, 12.25], [-9.41, 1.09, 14.54], [-1.88, 5.43, 15.82], [-7.52, -0.01, 18.03], [-9.38, 1.08, 19.29], [-9.41, 3.26, 7.38], [-1.88, 7.61, 8.68], [-3.76, 8.7, 10.97], [-9.41, 3.26, 12.25], [-1.88, 7.61, 14.54], [-3.77, 8.7, 15.83], [-9.42, 3.27, 18.07], [-1.91, 7.62, 19.45], [-4.95, -1.02, 30.99], [-2.47, -0.7, 31.07], [-3.37, 6.72, 30.87], [-3.24, -0.28, 28.75], [-4.17, 7.23, 28.64], [-1.66, 7.45, 28.6], [-4.85, 7.65, 26.45], [-2.39, 7.89, 26.39], [-1.44, 5.52, 26.34], [-3.15, 8.34, 24.18], [-2.12, 5.99, 24.16], [-6.03, 8.24, 24.01], [-2.84, 6.45, 21.92], [-1.93, 4.18, 21.82], [-2.41, -0.82, 21.76], [-3.45, 1.59, 30.99], [-0.97, 1.91, 31.07], [-1.87, 9.33, 30.87], [-1.74, 2.33, 28.75], [-0.78, 0.06, 28.64], [-9.57, 6.8, 28.6], [-1.46, 0.47, 26.45], [-8.41, -2.55, 26.39], [-9.35, 4.87, 26.34], [-9.17, -2.11, 24.2], [-10.03, 5.34, 24.16], [-2.65, 1.06, 24.01], [-10.78, 5.73, 21.92], [-9.76, 3.44, 21.84], [-0.91, 1.77, 21.81], [-8.34, 6.15, 30.99], [-5.86, 6.47, 31.07], [-4.88, 4.12, 30.87], [-6.63, 6.9, 28.75], [-5.67, 4.62, 28.64], [-3.17, 4.85, 28.6], [-6.35, 5.04, 26.45], [-3.89, 5.28, 26.39], [-2.95, 2.92, 26.34], [-4.64, 5.73, 24.2], [-3.62, 3.38, 24.15], [-7.53, 5.63, 24.03], [-4.39, 3.86, 21.94], [-3.51, 1.59, 21.8], [-5.78, 6.37, 21.8], [-1.94, 4.19, 30.99], [-8.87, 1.25, 31.07], [-7.89, -1.1, 30.87], [-9.64, 1.68, 28.75], [-8.69, -0.6, 28.64], [-6.18, -0.37, 28.6], [-9.36, -0.18, 26.45], [-6.91, 0.06, 26.39], [-7.84, 7.48, 26.34], [-7.65, 0.49, 24.21], [-6.63, -1.84, 24.15], [-1.14, 3.65, 24.03], [-7.44, -1.42, 21.94], [-8.37, 6.07, 21.82], [-8.81, 1.11, 21.83], [-9.85, 3.54, 30.99], [-7.37, 3.86, 31.07], [-6.38, 1.51, 30.87], [-8.14, 4.29, 28.75], [-7.18, 2.01, 28.64], [-4.67, 2.24, 28.6], [-7.86, 2.43, 26.45], [-5.4, 2.67, 26.39], [-4.45, 0.31, 26.34], [-6.14, 3.12, 24.21], [-5.13, 0.77, 24.15], [-9.03, 3.0, 24.05], [-5.94, 1.24, 21.96], [-5.04, -1.04, 21.8], [-7.28, 3.76, 21.83]], "largest_force_eV_per_A": 0.022}, "run_times": ["structure search with the learned potential PET-MAD and D3 (139 atoms): 169 s on 16 vCPUs (AMD EPYC).", "r²SCAN+rVV10 relaxation of a slab in our DFT code, 3 runs (64 to 139 atoms): 52 to 348 s each on 16 vCPUs (AMD EPYC, Intel Xeon).", "r²SCAN+rVV10 single point of a slab in our DFT code, 3 runs (64 to 139 atoms): 82 to 262 s each on 16 vCPUs (AMD EPYC)."]}